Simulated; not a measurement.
{"formula": "V2Ru2SbAs", "space_group": "Pm", "property": "Mössbauer parameters", "of": {"nucleus": "99Ru"}, "method": {"name": "r²SCAN", "program": "dft", "known_error": "In our tests its isomer shifts missed 11 measured ones by 0.06 mm/s on average, of a range of 1.9."}, "notes": ["The parameters are for atoms at rest. Velocities are for the γ ray of 89.4 keV. The coupling is eQVzz, for the excited level's tabulated quadrupole moment Q of +231 mb (Stone, IAEA, INDC(NDS)-0833, 2021). A site's number counts its element's sites in the structure's order.", "The isomer shift is against Ru metal, from the density at the nucleus by a straight line that is fitted to the measured shifts of 11 sites. Four of those are complex ions, which we calculated in salts of our own choice. We haven't compared this nucleus's calculated couplings with measured ones.", "Spin–orbit coupling is left out, which can move the gradients at and beside Sb. In our tests it moved some heavy elements' by next to nothing, and Bi's in Bi₂Se₃ by over half.", "Where the asymmetry is near 1, the signs and Vzz's axis say little."], "caution": "The crystal's structure or ground state is in some doubt; see the notes after the results.", "structure": {"cell": {"a": 10.185, "b": 4.15, "c": 10.217, "beta": 109.51}, "sites": [["V", "1a", 0, 0, 0], ["V", "1a", 0.242, 0, 0.7532], ["V", "1a", 0.4926, 0, 0.5073], ["V", "1a", 0.7467, 0, 0.2662], ["V", "1b", 0.1206, 0.5, 0.3916], ["V", "1b", 0.3717, 0.5, 0.1315], ["V", "1b", 0.6155, 0.5, 0.877], ["V", "1b", 0.8737, 0.5, 0.6303], ["Ru", "1a", 0.0005, 0, 0.7535], ["Ru", "1a", 0.2406, 0, 0.512], ["Ru", "1a", 0.5038, 0, 0.2649], ["Ru", "1a", 0.7448, 0, 0.0053], ["Ru", "1b", 0.1241, 0.5, 0.1209], ["Ru", "1b", 0.3632, 0.5, 0.8738], ["Ru", "1b", 0.6103, 0.5, 0.6243], ["Ru", "1b", 0.8724, 0.5, 0.393], ["Sb", "1a", 0.2458, 0, 0.2593], ["Sb", "1a", 0.4936, 0, 0.0074], ["Sb", "1a", 0.7453, 0, 0.7536], ["Sb", "1b", 0.8743, 0.5, 0.1364], ["As", "1a", 0.9943, 0, 0.5075], ["As", "1b", 0.1194, 0.5, 0.8762], ["As", "1b", 0.3671, 0.5, 0.6304], ["As", "1b", 0.6212, 0.5, 0.3842]], "relaxed_in": "r²SCAN", "starting_structure": "a calculated one from the Open Quantum Materials Database"}, "values": {"sites": {"Ru1": {"isomer_shift_mm_per_s": -0.15, "quadrupole_coupling_mm_per_s": 0.05, "Vzz_1e21_V_per_m2": 0.65, "asymmetry": 0.82, "Vzz_axis": "at 16° to its shortest bond (to V)"}, "Ru2": {"isomer_shift_mm_per_s": -0.15, "quadrupole_coupling_mm_per_s": -0.07, "Vzz_1e21_V_per_m2": -0.94, "asymmetry": 0.28, "Vzz_axis": "at 84° to its shortest bond (to V)"}, "Ru3": {"isomer_shift_mm_per_s": -0.15, "quadrupole_coupling_mm_per_s": -0.11, "Vzz_1e21_V_per_m2": -1.37, "asymmetry": 0.76, "Vzz_axis": "along b"}, "Ru4": {"isomer_shift_mm_per_s": -0.16, "quadrupole_coupling_mm_per_s": -0.06, "Vzz_1e21_V_per_m2": -0.72, "asymmetry": 0.82, "Vzz_axis": "at 30° to its shortest bond (to Sb)"}, "Ru5": {"isomer_shift_mm_per_s": -0.15, "quadrupole_coupling_mm_per_s": 0.04, "Vzz_1e21_V_per_m2": 0.48, "asymmetry": 0.17, "Vzz_axis": "at 24° to its shortest bond (to V)"}, "Ru6": {"isomer_shift_mm_per_s": -0.16, "quadrupole_coupling_mm_per_s": -0.08, "Vzz_1e21_V_per_m2": -1.07, "asymmetry": 0.84, "Vzz_axis": "along a (along its bonds to As and V)"}, "Ru7": {"isomer_shift_mm_per_s": -0.16, "quadrupole_coupling_mm_per_s": -0.09, "Vzz_1e21_V_per_m2": -1.19, "asymmetry": 0.63, "Vzz_axis": "towards a neighbouring V"}, "Ru8": {"isomer_shift_mm_per_s": -0.14, "quadrupole_coupling_mm_per_s": 0.11, "Vzz_1e21_V_per_m2": 1.46, "asymmetry": 0.77, "Vzz_axis": "at 26° to its shortest bond (to V)"}}, "mean_isomer_shift_mm_per_s": -0.15}, "ground_state": {"method": "r²SCAN", "program": "dft", "energy_above_hull_meV_per_atom": 42, "magnetic_order": "none"}, "notes_on_the_results": {"notes": ["By Löwdin's projections, Ru3's d orbitals hold 7.53 electrons, and dxy + dx²−y² − (dxz + dyz)/2 − dz² is 0.00, with z along the axis of Vzz; Ru7's d orbitals hold 7.54 electrons, and dxy + dx²−y² − (dxz + dyz)/2 − dz² is −0.01, with z along the axis of Vzz; Ru8's d orbitals hold 7.50 electrons, and dxy + dx²−y² − (dxz + dyz)/2 − dz² is 0.00, with z along the axis of Vzz. These counts move charge from anions to cations, so they compare only between sites with like neighbours, and to about 0.03 electron. A positive imbalance makes Vzz more positive, but uneven p orbitals, which aren't counted, often outweigh it.", "The remaining notes are on the crystal's structure and ground state.", "In r²SCAN, a gap as narrow as this crystal's is often half the real one, or less."]}, "run_times": {"this_property": ["r²SCAN single point with electric field gradients (24 atoms, 100 k-points): 88 s on 16 vCPUs (Intel Xeon).", "r²SCAN single point (24 atoms, 100 k-points): 75 s on 16 vCPUs (Intel Xeon).", "Together these used 43 vCPU-minutes."]}}